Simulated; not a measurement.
{"formula": "Rb4RuO5", "space_group": "C2", "property": "phonon spectrum", "method": {"name": "harmonic phonons by finite displacements in r²SCAN", "program": "Our DFT code for the forces and phonopy 4.13 for the interpolation, with our own scripts for the force constants and sums", "known_error": "In our tests of r²SCAN, 11 of 136 crystals with a measured structure had an imaginary mode, and in 7 crystals whose lowest mode was at 20i to 73i cm⁻¹, VASP's lay within 9 cm⁻¹ of it."}, "notes": ["The force constants are from frozen waves at 6 distinct wavevectors, on a superlattice that is at least 11 Å across.", "The LO–TO splitting is from Born charges and ε∞ found by perturbation theory in our DFT code with PBEsol+U, on the crystal as relaxed in PBEsol+U, with a U of 3.5 eV on Ru, so the longitudinal modes and the highest frequency are less sure than the rest.", "The optical frequencies at Γ are without the shift of the longitudinal modes.", "The zone's boundary is listed only where a wave doubles the cell.", "The dispersion's lines are in the reciprocal axes of the conventional cell, and run from Γ up to the wave that doubles the primitive cell. A point with * is interpolated, which is least sure for the lowest branches, and can make a real mode imaginary. At ζ = 0 the longitudinal modes have their shift for that direction. A mode with * that lies below the lowest calculated one may be the interpolation's own error.", "A negative frequency is an imaginary one.", "Wavevectors q are in the reciprocal axes of the conventional cell.", "The remaining notes are on the crystal's structure and ground state.", "r²SCAN can choose the wrong magnetic order, or give one to a crystal that really has none."], "caution": "Some of these results are doubtful; see the notes after them.", "values": {"has_imaginary_modes": true, "most_imaginary_frequency_cm-1": -32, "most_imaginary_at": "q = (1/2, 1/2, 0)", "highest_frequency_cm-1": 773, "optical_frequencies_at_gamma_cm-1": [59, 59, 75, 84, 87, 87, 95, 106, 114, 120, 124, 134, 143, 176, 204, 207, 260, 329, 362, 372, 391, 405, 484, 508, 702, 716, 758], "highest_longitudinal_frequency_at_gamma_cm-1": 773, "frequencies_at_zone_boundary_cm-1": {"q = (1/2, 1/2, 0)": [-32, 38, 42, 55, 59, 66, 70, 80, 91, 99, 107, 114, 128, 130, 140, 142, 181, 207, 216, 269, 334, 370, 378, 393, 409, 487, 514, 711, 737, 769], "q = (1/2, 1/2, 1/2)": [-30, 48, 53, 59, 61, 64, 78, 82, 86, 94, 105, 118, 123, 131, 136, 146, 182, 206, 214, 268, 332, 368, 379, 395, 412, 509, 518, 709, 735, 768], "q = (0, 0, 1/2)": [20, 32, 52, 54, 64, 70, 78, 81, 87, 94, 109, 120, 122, 129, 140, 143, 178, 203, 213, 257, 329, 365, 376, 400, 408, 508, 513, 718, 742, 759], "q = (1, 0, 0)": [26, 37, 54, 63, 64, 70, 78, 79, 88, 90, 97, 118, 125, 130, 134, 142, 173, 208, 218, 256, 333, 365, 374, 390, 417, 509, 531, 722, 731, 760], "q = (1, 0, 1/2)": [38, 44, 49, 55, 63, 67, 75, 77, 83, 92, 104, 113, 126, 134, 139, 147, 174, 207, 211, 260, 333, 363, 372, 392, 417, 532, 549, 711, 720, 758]}, "dispersion_cm-1": {"(ζ, 0, 0)": {"ζ = 0": [0, 0, 0, 59, 62, 75, 84, 87, 88, 96, 106, 114, 120, 127, 138, 156, 183, 204, 207, 266, 329, 372, 376, 391, 409, 498, 508, 716, 746, 758], "ζ = 1/2*": [26, 32, 50, 53, 64, 71, 78, 85, 89, 93, 100, 101, 122, 134, 138, 152, 177, 207, 212, 261, 330, 369, 374, 391, 413, 498, 521, 719, 738, 759], "ζ = 1": [26, 37, 54, 63, 64, 70, 78, 79, 88, 90, 97, 118, 125, 130, 134, 142, 173, 208, 218, 256, 333, 365, 374, 390, 417, 509, 531, 722, 731, 760]}, "(0, ζ, 0)": {"ζ = 0": [0, 0, 0, 59, 63, 75, 85, 87, 88, 95, 108, 116, 124, 134, 143, 159, 176, 205, 209, 260, 339, 362, 373, 391, 405, 484, 508, 702, 743, 773], "ζ = 1/2*": [-32, 40, 47, 50, 65, 65, 79, 86, 92, 98, 103, 108, 118, 136, 140, 144, 182, 207, 218, 268, 338, 366, 379, 392, 410, 486, 514, 710, 738, 770], "ζ = 7/12*": [-33, 41, 47, 53, 64, 66, 79, 85, 92, 98, 104, 111, 118, 135, 140, 140, 181, 207, 219, 267, 337, 366, 379, 391, 412, 490, 517, 714, 736, 768], "ζ = 1": [26, 37, 54, 63, 64, 70, 78, 79, 88, 90, 97, 118, 125, 130, 134, 142, 173, 208, 218, 256, 333, 365, 374, 390, 417, 509, 531, 722, 731, 760]}, "(0, 0, ζ)": {"ζ = 0": [0, 0, 0, 59, 61, 75, 84, 87, 88, 96, 106, 114, 120, 127, 136, 168, 176, 204, 207, 264, 329, 364, 380, 391, 411, 508, 509, 716, 740, 758], "ζ = 1/24*": [-3, 5, 10, 58, 61, 75, 84, 87, 89, 96, 106, 114, 120, 127, 136, 168, 176, 204, 207, 264, 329, 364, 379, 391, 411, 508, 509, 716, 740, 758], "ζ = 1/4*": [18, 23, 45, 52, 59, 72, 80, 84, 91, 98, 107, 110, 121, 127, 139, 159, 177, 203, 210, 260, 329, 364, 377, 396, 410, 508, 511, 717, 741, 758], "ζ = 1/2": [20, 32, 52, 54, 64, 70, 78, 81, 87, 94, 109, 120, 122, 129, 140, 143, 178, 203, 213, 257, 329, 365, 376, 400, 408, 508, 513, 718, 742, 759]}}, "density_of_states": {"bin_width_cm-1": 40, "percent_of_modes": [4, 18, 16, 13, 3, 7, 3, 0, 3, 10, 3, 0, 5, 2, 0, 0, 0, 3, 4, 3], "percent_imaginary": 1.5}, "mean_frequency_cm-1": null, "zero_point_energy_meV_per_atom": null, "vibrational_entropy_J_per_K_mol_atoms": null, "isochoric_heat_capacity_J_per_K_mol_atoms": null}, "structure": {"cell": {"a": 11.452, "b": 5.923, "c": 7.807, "beta": 129.66}, "sites": [["Rb", "4c", 0.1187, 0, 0.8322], ["Rb", "4c", 0.1961, 0.5454, 0.6013], ["Ru", "2a", 0, 0.4959, 0], ["O", "2a", 0, 0.1933, 0], ["O", "4c", 0.0711, 0.4989, 0.8285], ["O", "4c", 0.173, 0.6367, 0.228]], "relaxed_in": "r²SCAN", "starting_structure": "a calculated one from the Alexandria database"}, "ground_state": {"method": "r²SCAN", "program": "our DFT code", "energy_above_hull_meV_per_atom": 21, "magnetic_order": "antiferromagnetic"}, "notes_on_the_results": {"notes": ["There are imaginary modes at 2 of the 6 wavevectors that were calculated. The lowest calculated mode is 32i cm⁻¹ at q = (1/2, 1/2, 0). It has 53% of its kinetic energy on Rb and 42% on O. O moves furthest. So the crystal would distort at 0 K, unless zero-point motion prevents it. Heat can make such a structure stable, which harmonic phonons can't show.", "The sums over the modes don't count as values, since they need every mode to be real. With every imaginary mode, which is 1.5% of all, taken as a real one of the same size, the sums over the zone give a mean frequency of 246 cm⁻¹, a zero-point energy of 45.7 meV per atom, and at 298 K an entropy of 32.9 and a heat capacity of 21.3 J/(K·mol of atoms). The lowest gap in the spectrum runs from 186 to 203 cm⁻¹.", "The forces are those of its calculated antiferromagnetic order at 0 K.", "The remaining notes are on the crystal's structure and ground state.", "The crystal's relaxation began in space group I4 with 10 atoms in the primitive cell, and didn't keep that symmetry.", "The crystal lies 21 meV per atom above another structure of this formula, one built by analogy with a form of Rb₄WO₅, in space group P-1.", "Without a U, the gap in r²SCAN of a compound with moments on an open d shell can be several times too narrow.", "The ground state leaves out spin–orbit coupling, which is strong on Ru, and can change or remove the moments, and with them the order and any gap."]}, "run_times": {"this_property": ["Our DFT code, r²SCAN single point, 143 runs (spin-polarised): from 27 s (20 atoms, 64 k-points) to 2.4 min (40 atoms, 32 k-points) on 16 vCPUs, summing to 2.8 h.", "Our DFT code, PBEsol+U single point, 4 runs (20 atoms, spin-polarised): from 13 s (16 k-points, light settings) to 34 s (24 k-points) on 4 vCPUs (Intel Xeon), summing to 92 s.", "Our DFT code, PBEsol+U single point (20 atoms, 108 k-points, spin-polarised): 24 s on 16 vCPUs (Intel Xeon).", "Our DFT code, PBEsol+U search for the lowest filling of the orbitals, 2 runs (20 atoms, 9 k-points, spin-polarised, light settings): 9 to 16 s each on 4 vCPUs (Intel Xeon).", "Our DFT code, PBEsol+U relaxation (20 atoms, 24 k-points, spin-polarised, 6 steps): 13 s on 16 vCPUs (Intel Xeon).", "Our DFT code, PBEsol+U single point with band energies, 3 runs (20 atoms, 108 k-points, spin-polarised): from 39 s (bands at 30 k-points) to 63 s (bands at 58 k-points) on 16 vCPUs (Intel Xeon), summing to 2.6 min.", "Our DFT code, PBEsol+U DFPT permittivity and Born charges with their ground state (20 atoms, 72 k-points, further k-points of its own for the field's response, spin-polarised): 65 s on 16 vCPUs (Intel Xeon).", "phonopy, phonon spectrum and thermal properties from given force constants (10 atoms): 5 s on 4 vCPUs (AMD EPYC).", "phonopy, phonon density of states from given force constants (10 atoms): 3 s on 4 vCPUs (AMD EPYC).", "phonopy, phonon dispersion from given force constants (10 atoms): 2 s on 4 vCPUs (AMD EPYC).", "Together these used 46 vCPU-hours."]}}